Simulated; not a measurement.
{"formula": "Ba4CaCu2V4F28", "space_group": "C2", "property": "effective masses", "method": {"name": "r²SCAN+U without spin–orbit coupling or phonons, as the bare bands' conductivity masses, averaged over each edge's carriers at 300 K", "program": "The DFT code and BoltzTraP2 26.3.1"}, "notes": ["A carrier's mass is the harmonic mean over directions.", "The distance to the next band is the least at one k-point, among the states within 0.1 eV of the edge.", "A density-of-states mass is that of one band with both spins which would hold as many carriers.", "The moments are held in their order, which a real crystal may have lost at 300 K. Another order, even of nearly the same energy, can halve or double a heavy mass.", "Values are capped at 50 mₑ. A heavier mass is only rough, and the interpolation's noise can make it far too light.", "These masses can depend strongly on the U, and with the same U two codes differed by a quarter in one of our tests. Real carriers in such a crystal may hop as small polarons, which are left out.", "Coordinates of k are in the reciprocal axes of the conventional cell.", "The remaining notes are on the crystal's structure and ground state.", "r²SCAN+U can choose the wrong magnetic order, or give one to a crystal that really has none."], "caution": "Some of these results are doubtful; see the notes after them.", "structure": {"cell": {"a": 13.881, "b": 5.339, "c": 14.839, "beta": 92.15}, "sites": [["Ba", "4c", 0.1841, 0, 0.371], ["Ba", "4c", 0.1871, 0.1314, 0.8724], ["Ca", "2a", 0, 0.6378, 0], ["Cu", "4c", 0.0072, 0.5559, 0.2527], ["V", "4c", 0.1219, 0.0295, 0.6288], ["V", "4c", 0.1227, 0.0803, 0.1235], ["F", "4c", 0.0037, 0.1158, 0.5948], ["F", "4c", 0.0068, -0.0137, 0.9058], ["F", "4c", 0.0488, 0.4958, 0.8632], ["F", "4c", 0.068, 0.6229, 0.3618], ["F", "4c", 0.0866, 0.2594, 0.2347], ["F", "4c", 0.0753, 0.8569, 0.7315], ["F", "4c", 0.1214, 0.3544, 0.0398], ["F", "4c", 0.1408, 0.7481, 0.5641], ["F", "4c", 0.1413, 0.7927, 0.2003], ["F", "4c", 0.1324, 0.3237, 0.7025], ["F", "4c", 0.16, 0.8561, 0.0233], ["F", "4c", 0.1799, 0.2082, 0.537], ["F", "4c", 0.2432, 0.9709, 0.6811], ["F", "4c", 0.2453, 0.6491, 0.8483]], "relaxed_in": "r²SCAN+U (U = 1 eV on V)", "starting_structure": "a calculated one from the Materials Project"}, "values": {"electron_mass_mₑ": "over 50", "electron_masses_by_direction_mₑ": {"along b": "over 50", "along a": "over 50", "normal to the ab plane": "over 50"}, "electron_density_of_states_mass_mₑ": 16, "effective_density_of_conduction_states_at_300_K_per_cm3": 1.6e+21, "conduction_bottom_at": "zone-boundary point k = (1, 0, −0.5)", "distance_to_the_next_conduction_band_of_its_spin_eV": 0.03, "distance_to_the_conduction_bottom_of_the_other_spin_eV": 0.74, "hole_mass_mₑ": "over 50", "hole_masses_by_direction_mₑ": {"along b": "over 50", "along a": "over 50", "normal to the ab plane": "over 50"}, "hole_density_of_states_mass_mₑ": 20, "effective_density_of_valence_states_at_300_K_per_cm3": 2.3e+21, "valence_top_at": "zone-boundary point k = (1, 0, 0)", "distance_to_the_next_valence_band_of_its_spin_eV": 0.01, "distance_to_the_valence_top_of_the_other_spin_eV": 1.48}, "ground_state": {"method": "r²SCAN+U", "program": "dft", "energy_above_hull_meV_per_atom": 23, "magnetic_order": "ferrimagnetic", "kind_of_order_is_decided_in_this_method": false}, "notes_on_the_results": {"notes": ["The conduction band comes within 0.02 eV of its bottom at the zone-boundary point k = (1, 0, 0) too.", "Electrons, whose edge lies at the zone-boundary point k = (1, 0, −0.5): 520 mₑ along b, 550 along a and over 100000 normal to the ab plane, with a harmonic mean of 800. Their band comes within 0.02 eV of that edge at the zone-boundary point k = (1, 0, 0), where the gap counts as direct. Their density-of-states mass, that of one band with both spins which would hold as many carriers as all their valleys do, is 16.2 mₑ. At the edge's own wavevector, the next band of its spin lies 0.03 eV higher. Among the states within 0.1 eV of the edge, that vertical distance is no smaller. The other spin's edge lies about 0.74 eV higher.", "Holes, whose edge lies at the zone-boundary point k = (1, 0, 0): 550 mₑ along b, 2400 along a and 80000 normal to the ab plane, with a harmonic mean of 1300. Their density-of-states mass, that of one band with both spins which would hold as many carriers as all their valleys do, is 20.2 mₑ. At the edge's own wavevector, the next band of its spin lies 0.02 eV lower. Among the states within 0.1 eV of the edge, that vertical distance falls to about 0.01 eV. The other spin's edge lies about 1.48 eV lower.", "The gap of these bands, 0.57 eV, is well under HSE06's, 2.03, but HSE06 can overstate the gaps of such compounds, so either may be the nearer.", "The real crystal may be a metal, without these band edges.", "The remaining notes are on the crystal's structure and ground state.", "The crystal's relaxation moved far from the starting structure.", "The magnetic order is undecided, since the lowest states are too close to rank with confidence.", "The crystal has moments on Cu, which has no U, and in our tests on such compounds the gap in r²SCAN+U was typically a third of HSE06's."], "on_the_method": {"known_error": "We have no test on magnets or on bands as narrow as its electrons' and holes', whose masses depend strongly on the functional and the U, and whose real carriers often hop as small polarons."}}, "run_times": {"this_property": ["r²SCAN+U single point with band energies, 4 runs (39 atoms, 80 k-points, spin-polarised): from 1.7 min (bands at 24 k-points) to 9.3 min (bands at 320 k-points) on 16 vCPUs (AMD EPYC), summing to 22 min.", "BoltzTraP2, band interpolation and Boltzmann transport (39 atoms, 8 bands, 35 irreducible k-points): 3 s on 4 vCPUs (AMD EPYC).", "Together these used 5.8 vCPU-hours."]}}